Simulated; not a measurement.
{"formula": "CsRb3K2Sb2", "space_group": "P3m1", "property": "spin–orbit splittings at the band edges", "method": {"name": "r²SCAN with spin–orbit coupling", "program": "dft", "known_error": "In our tests on 11 semiconductors with no atom heavier than tellurium, r²SCAN's split-off energies were typically 5% under the measured ones (in Carrier and Wei, arXiv:cond-mat/0403409), while its gaps are usually too narrow, and its spin splittings have had only one test against measurement (Sakano et al., arXiv:1205.3005)."}, "notes": ["The bands, and so the gap, were made self-consistent with spin–orbit coupling, with no atom moved.", "The remaining notes are on the crystal's structure and ground state.", "Without spin–orbit coupling, a narrow gap in r²SCAN+rVV10 of a compound of Sb, Te, Hg or Tl can be too wide as well as too narrow."], "structure": {"cell": {"a": 6.142, "c": 11.407}, "sites": [["Cs", "1a", 0, 0, 0], ["Rb", "1a", 0, 0, 0.3309], ["Rb", "1b", "1/3", "2/3", 0.4976], ["Rb", "1b", "1/3", "2/3", 0.829], ["K", "1c", "2/3", "1/3", 0.1709], ["K", "1c", "2/3", "1/3", 0.6562], ["Sb", "1a", 0, 0, 0.6598], ["Sb", "1b", "1/3", "2/3", 0.1686]], "relaxed_in": "r²SCAN+rVV10", "starting_structure": "a calculated one from the Open Quantum Materials Database"}, "values": {"r²SCAN_gap_without_the_coupling_eV": 0.62, "r²SCAN_gap_with_the_coupling_eV": 0.56, "valence_top_at": "H", "conduction_bottom_at": "Γ", "valence_spin_splitting_meV": 83, "conduction_spin_splitting_meV": 0, "conduction_spin_splitting_coefficient_α_eV_Å": "under 0.05"}, "ground_state": {"method": "r²SCAN+rVV10", "program": "dft", "energy_above_hull_meV_per_atom": 19, "magnetic_order": "none"}, "notes_on_the_results": {"notes": ["Without the coupling, neither edge is a threefold level that lies clear of the other bands, so no split-off energy is given.", "Spins at the valence edge: the band's two branches lie 83 meV apart, with their spins along [0 0 1]. The edge is a valley away from the k-points at which time reversal makes them meet, so it has no linear coefficient.", "Spins at the conduction edge: the band's two branches lie within 1 meV of each other. Near Γ they have no splitting that is linear in k, or one with a coefficient under 0.05 eV Å. The fit gives about 0.044, which is too small to be resolved here."]}, "run_times": {"this_property": ["r²SCAN single point, 2 runs (8 atoms): 8 s (36 k-points) and 30 s (144 k-points) on 4 vCPUs (Intel Xeon).", "r²SCAN single point with band energies, 2 runs (8 atoms, 75 k-points): 23 s (bands at 21 k-points) and 48 s (bands at 68 k-points) on 4 vCPUs (Intel Xeon).", "r²SCAN+SOC single point with band energies (8 atoms, 75 k-points, with a search for the band edges over many further k-points): 41 s on 16 vCPUs (Intel Xeon).", "Together these used 18 vCPU-minutes."]}}